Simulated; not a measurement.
{"formula": "Cs2MgGe3Se8", "space_group": "P2_12_12_1", "property": "relaxed structure and ground state", "method": {"name": "PBE+D3", "program": "dft", "in_general": "The crystal is relaxed with density functional theory in a plane-wave PAW code, using PBE+D3, with spin. That is PBE, a GGA functional, with the D3(BJ) correction for dispersion forces. DFT starts from a learned potential's guess (PET-MAD or PET-OMat) where that lies near the starting structure, and from the starting structure too where the guess goes far. A few collinear magnetic orders are tried wherever a moment survives, and the relaxation keeps the starting symmetry unless such an order lowers it. All this is at 0 K, for perfectly ordered crystals, without zero-point energy, spin–orbit coupling or a Hubbard U."}, "structure": {"cell": {"a": 7.659, "b": 12.551, "c": 17.765}, "sites": [["Cs", "4a", 0.2305, 0.1862, 0.3474], ["Cs", "4a", 0.2433, 0.1215, 0.9474], ["Mg", "4a", 0.0148, 0.0028, 0.6525], ["Ge", "4a", 0.0108, 0.5243, 0.3466], ["Ge", "4a", 0.2366, 0.5538, 0.6774], ["Ge", "4a", 0.2408, 0.5642, 0.0177], ["Se", "4a", -0.006, 0.3971, 0.4503], ["Se", "4a", 0.0103, 0.9071, 0.2628], ["Se", "4a", 0.011, 0.1275, 0.7675], ["Se", "4a", 0.0176, 0.1264, 0.5362], ["Se", "4a", 0.222, 0.3667, 0.644], ["Se", "4a", 0.2357, 0.135, 0.1502], ["Se", "4a", 0.2337, 0.3771, 0.0501], ["Se", "4a", 0.2392, 0.3698, 0.842]], "relaxed_in": "PBE+D3", "starting_structure": "a measured one from the Crystallography Open Database", "before_relaxation": {"space_group": "P2_12_12_1", "cell": {"a": 7.663, "b": 12.724, "c": 17.772}, "sites": [["Cs", "4a", 0.2306, 0.1874, 0.3483], ["Cs", "4a", 0.2442, 0.1261, 0.9462], ["Mg", "4a", 0.0193, 0.001, 0.6524], ["Ge", "4a", 0.0168, 0.5255, 0.3467], ["Ge", "4a", 0.235, 0.5501, 0.6776], ["Ge", "4a", 0.2399, 0.56, 0.017], ["Se", "4a", 0, 0.4027, 0.4497], ["Se", "4a", 0.0038, 0.9127, 0.2622], ["Se", "4a", 0.0089, 0.1212, 0.7677], ["Se", "4a", 0.0154, 0.1207, 0.5353], ["Se", "4a", 0.221, 0.3694, 0.6402], ["Se", "4a", 0.2285, 0.1313, 0.1501], ["Se", "4a", 0.2341, 0.3796, 0.053], ["Se", "4a", 0.2365, 0.3719, 0.8435]]}}, "values": {"volume_Å3_per_atom": 30.49, "density_g_per_cm3": 4.43, "formation_energy_eV_per_atom": -0.712, "band_gap_eV": 1.4, "least_direct_gap_eV": 1.4, "magnetic_order": "none"}, "measured": ["Measured at an unlisted temperature: a = 7.663 Å, b = 12.724 Å and c = 17.772 Å (Morris et al., Chemistry of Materials, 2013; COD 4001805). The relaxed volume is 1.4% smaller. In the measured cell, the relaxed fractional coordinates put every atom within 0.09 Å of its measured place."], "notes_on_the_results": {"notes": ["Relaxed Cs₂MgGe₃Se₈: space group P2_12_12_1, 56 atoms in the primitive cell, 30.49 Å³ per atom, 4.43 g/cm³", "Neighbours: Cs1 has 10 Se at 3.56 to 4.25 Å and 1 Cs at 4.25 Å [1 more Se at 4.63 Å]. Cs2 has 9 Se at 3.61 to 3.94 Å. Mg has 4 Se (2 at 2.57 and 2 at 2.58 Å) [MgSe₄ tetrahedron, angles 97 to 115°]. Ge1, Ge2 and Ge3 have 4 Se at 2.33 to 2.44 Å [GeSe₄ tetrahedron, angles 97 to 117°]. Se1, Se2 and Se7 have 2 Ge at 2.40 to 2.44 Å (83 to 101° apart) and 3 Cs at 3.69 to 4.25 Å. Se3 and Se6 have 1 Ge at 2.33 to 2.34 Å, 1 Mg at 2.57 to 2.58 Å and 2 Cs at 3.56 to 3.78 Å. Se4 has 1 Ge at 2.33 Å, 1 Mg at 2.58 Å and 3 Cs (1 at 3.80, 1 at 3.83 and 1 at 3.94 Å). Se5 has 2 Ge at 2.42 Å (83° apart) and 2 Cs at 3.83 and 3.95 Å. Se8 has 1 Ge at 2.33 Å, 1 Mg at 2.57 Å and 1 Cs at 3.64 Å. The shortest Ge–Ge distance is 3.20 Å and Mg–Ge 3.64 Å.", "Formation energy: −0.712 eV per atom, from bcc Cs (space group Im-3m), hcp Mg (space group P6_3/mmc), Ge (space group Fd-3m) and trigonal Se (space group P3_121).", "Magnetism: no moments survive from a start with parallel spins.", "Band gap (PBE+D3): 1.40 eV, direct, at Γ."]}, "run_times": {"this_calculation": ["The learned potential PET-MAD, first guess at the structure, which DFT may not use (56 atoms): 18 s on 4 vCPUs (AMD EPYC).", "PBE+D3 single point, 2 runs (56 atoms): 55 s (6 k-points, spin-polarised) and 85 s (45 k-points) on 16 vCPUs (Intel Xeon).", "PBE+D3 relaxation (56 atoms, 6 k-points, 7 steps): 60 s on 16 vCPUs (Intel Xeon).", "PBE+D3 single point with band energies, 3 runs (56 atoms, 8 k-points): from 33 s (bands at 8 k-points) to 1.9 min (bands at 28 k-points) on 16 vCPUs, summing to 3.1 min.", "s-dftd3, D3 dispersion energies at several volumes (56 atoms): 1 s on 4 vCPUs (AMD EPYC).", "Together these used 1.8 vCPU-hours."]}}